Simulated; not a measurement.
{"formula": "Cs2OsO2F4", "space_group": "I4/mmm", "property": "relaxed structure and formation energy", "method": {"name": "r²SCAN", "program": "dft", "known_error": "On oxides and halides in our tests, it missed measured formation enthalpies by 0.07 eV per atom and volumes by 1% on average. Its competing phases and elements may have used any of our builds. Put on one zero, their energies agreed within 0.13 meV per atom in nine of ten, but about one magnetic run in fifty ended in another state."}, "notes": ["A learned potential took the relaxation's first steps, and DFT finished it. No distortion of lower symmetry was looked for, except any that an order of spins or orbitals brings, so the crystal may be unstable against one.", "The values with spin–orbit coupling rest on a further run, with no atom moved. All the others leave it out.", "The hull is built from a list of measured and predicted phases of these elements, in the same method. Most of those were relaxed by a learned potential and then loosely by DFT, which in a few left the potential's cell as it was.", "In our tests the cohesive energies of 22 transition metals missed by 0.4 eV per atom on average, and a compound carries its elements' errors in proportion.", "The formation energy is relative to bcc Cs, hcp Os, O₂ molecules and F₂ molecules.", "The gap in r²SCAN is typically 20 to 30% too narrow, by our tests."], "values": {"formation_energy_eV_per_atom": -2.247, "energy_above_hull_meV_per_atom": 9, "cohesive_energy_eV_per_atom": 4.32, "band_gap_eV": 1.62, "gap_is_direct": true, "least_direct_gap_eV": 1.62, "density_g_per_cm3": 4.99, "volume_Å3_per_atom": 20.86, "magnetic_order": "none", "formation_energy_with_spin_orbit_eV_per_atom": -2.254, "band_gap_with_spin_orbit_eV": 1.59, "least_direct_gap_with_spin_orbit_eV": 1.59, "dimensions_of_bonding": 3, "is_polar": false, "nearest_neighbours_Å": {"Os–O": 1.74, "Os–F": 1.98, "Cs–F": 3.2}, "neighbours": {"Cs": "8 F at 3.20 Å and 4 O at 3.31 Å [distorted CsF₈O₄ cuboctahedron]", "Os": "2 O at 1.74 Å (180° apart) and 4 F at 1.98 Å [OsO₂F₄ octahedron, uneven bonds]", "O": "1 Os at 1.74 Å and 4 Cs at 3.31 Å", "F": "1 Os at 1.98 Å and 4 Cs at 3.20 Å"}, "shortest_distances_of_other_pairs_Å": {"Cs–Os": 3.94}, "lowest_mixture_of_other_formulas": [{"formula": "Cs2OsO4F2", "space_group": "Cmc2_1", "share_of_atoms": 0.429, "formation_energy_eV_per_atom": -1.91, "structure_is_from": "our own calculations"}, {"formula": "Cs4Os2OF10", "space_group": "Pbca", "share_of_atoms": 0.27, "formation_energy_eV_per_atom": -2.462, "structure_is_by_analogy": true}, {"formula": "Cs2Os2OF10", "space_group": "P2/c", "share_of_atoms": 0.238, "formation_energy_eV_per_atom": -2.363, "structure_is_by_analogy": true}, {"formula": "CsF", "space_group": "Fm-3m", "share_of_atoms": 0.064, "formation_energy_eV_per_atom": -2.856, "structure_is_from": "the Materials Project"}], "energy_above_that_mixture_meV_per_atom": -19}, "structure": {"cell": {"a": 6.551, "c": 8.749}, "sites": [["Cs", "4d", 0, 0.5, 0.25], ["Os", "2a", 0, 0, 0], ["O", "4e", 0, 0, 0.1986], ["F", "8h", 0.2137, 0.2137, 0]], "relaxed_in": "r²SCAN", "before_relaxation": {"source": "a calculated one, made by putting other elements into a structure from the Materials Project or the Crystallography Open Database and relaxing it with the learned potential PET-OMat", "space_group": "I4/mmm", "cell": {"a": 6.726, "c": 8.996}, "sites": [["Cs", "4d", 0, 0.5, 0.25], ["Os", "2a", 0, 0, 0], ["O", "4e", 0, 0, 0.1956], ["F", "8h", 0.2117, 0.2117, 0]]}}, "notes_on_the_results": {"notes": ["The crystal lies 9 meV per atom above another structure of this formula, one from Alexandria in space group C2/m. That structure has a formation energy of −2.256 eV per atom and 18.9 Å³ per atom, and is listed with 9 atoms in its primitive cell. On its own mesh of k-points, that structure's gap is 1.7 eV in r²SCAN.", "No moments survive from a start with parallel spins.", "The band gap is direct, at the zone-boundary point k = (0.5, 0.5, 0). Here k is in the reciprocal axes of the conventional cell."]}, "run_times": {"relaxation_and_ground_state": ["r²SCAN single point, 3 runs (9 atoms): from 5 s (3×3×3 k-mesh) to 8 s (192 k-points) on 4 vCPUs, summing to 21 s.", "r²SCAN relaxation (9 atoms, 75 k-points, 5 steps): 8 s on 4 vCPUs (AMD EPYC).", "r²SCAN single point with band energies, 3 runs (9 atoms, 75 k-points): from 7 s (bands at 13 k-points) to 9 s (bands at 59 k-points) on 4 vCPUs, summing to 24 s.", "r²SCAN+SOC single point with band energies (9 atoms, 3×3×3 k-mesh, bands at 9 k-points): 10 s on 4 vCPUs (Intel Xeon).", "Together these used 4.2 vCPU-minutes."]}}